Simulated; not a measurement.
{"formula": "BaMo3O10", "space_group": "P2_1/c", "property": "point defect", "of": {"defect": "C on O's site", "site": ["O", "4e", 0.3663, 0.1205, 0.1149]}, "method": {"name": "HSE06 supercell at one k-point, with the atoms held where r²SCAN left them after a search in PBEsol, and corrected for its size", "program": "VASP 6.6.1, with our DFT code for the band gap and the permittivities, and pydefect 0.10.1 for the correction"}, "notes": ["In such a compound of Mo, HSE06's gap may be too wide as well as too narrow, and the levels' depths err with it.", "The remaining notes are on the crystal's structure and ground state.", "The gap in r²SCAN is typically 20 to 30% too narrow, by our tests."], "caution": "Some of these results are doubtful; see the notes after them.", "values": {"host_band_gap_eV": 3.76, "stable_charges": null, "transition_levels": [{"charges": "+4/+3", "above_valence_band_eV": 2.79, "below_conduction_band_eV": 0.97}, {"charges": "+3/-2", "above_valence_band_eV": null, "below_conduction_band_eV": null}]}, "structure": {"cell": {"a": 7.064, "b": 7.571, "c": 15.137, "beta": 106.35}, "sites": [["Ba", "4e", 0.1779, 0.1278, 0.3165], ["Mo", "4e", 0.2818, 0.137, 0.6002], ["Mo", "4e", 0.3296, 0.6473, 0.6348], ["Mo", "4e", 0.3479, 0.6276, 0.4148], ["O", "4e", 0.1069, 0.1468, 0.6607], ["O", "4e", 0.111, 0.6113, 0.6617], ["O", "4e", 0.1466, 0.1297, 0.4877], ["O", "4e", 0.189, 0.6152, 0.3066], ["O", "4e", 0.1961, 0.6359, 0.4909], ["O", "4e", 0.3439, 0.6128, 0.1195], ["O", "4e", 0.3663, 0.1205, 0.1149], ["O", "4e", 0.4332, 0.6394, 0.9157], ["O", "4e", 0.4318, 0.1128, 0.929], ["O", "4e", 0.4954, 0.135, 0.7577]], "relaxed_in": "r²SCAN", "starting_structure": "a calculated one from the Alexandria database"}, "ground_state": {"method": "r²SCAN", "program": "our DFT code", "energy_above_hull_meV_per_atom": 6, "magnetic_order": "none"}, "notes_on_the_results": {"notes": ["Charges from +4 to −2 were calculated, in a supercell of 112 atoms whose images lie 10.4 Å apart. There, at one mean-value k-point, away from Γ, VASP relaxed 25 defect structures with PBEsol, and then, with r²SCAN, the best at each charge that the defect held. A relaxation stops, often at its first step in the second functional, once it is predicted to gain under 4 meV more in the first or 8 meV in the second, and that gain is counted. One that runs out of steps may have up to 50 meV left. The size correction (after Kumagai and Oba) uses a static permittivity of 10 to 39 by axis. Of three sites it is on the one that is lowest at a charge of −2, by 1.24 and 1.30 eV in PBEsol. Its other charges were started only there, and on another site its levels may differ. Of the ten sites that O has, only three were calculated.", "VASP then ran HSE06 on seven of the defect's structures and on the perfect cell, with the atoms held. Those are the states that were stable in r²SCAN or might become so, and the hybrid hasn't tested any other charge. The valence-band top is the perfect cell's highest level, moved by r²SCAN's step from its k-point to the true top, and the gap of 3.8 eV is HSE06's by our DFT code.", "The study in r²SCAN has these doubts. The closed shell at a charge of +2 came out unstable beside a stable open one, from whose structure it wasn't started. So a lower form or spin of it may have been missed, and its energy and levels aren't settled. That charge may be the lowest in mid-gap, so the energy there isn't settled. The hybrid ran only on its structures, so a level beside a charge of +2 isn't settled here either.", "As the Fermi level rises through the gap, the defect's charge seems to go from +4 to +3, then −2. (+4/+3) lies 2.79 eV above the valence-band top and 0.97 eV below the conduction-band bottom. (+3/−2) isn't settled: at a charge of +2, a further electron may well be held like the one before it, but this method can't show by how much. Whatever that state's energy, the charges +3 and +1 cross 3.25 eV above the valence-band top and 0.51 eV below the conduction-band bottom. The charge of −2 may not be stable at all, since the state at a charge of +2 may lie lower.", "Counting from the valence-band top, the study from r²SCAN's energies, in the same gap, has (+4/+3) at 2.88 eV; (+3/−2) at 3.08 eV. Not all of that study's levels are settled.", "At a charge of −2, it has 3 Mo at 1.86 to 2.27 Å, where O had 3 Mo at 1.92 to 2.19 Å. At a charge of +3, with one unpaired electron and 74% of the atoms' spin on one Mo, it has 2 O at 1.25 to 1.33 Å, where O had 3 Mo at 1.92 to 2.19 Å (of which 3 Mo are now 2.19 to 4.00 Å away), and lies 1.9 Å off the site, and one O atom has moved 1.6 Å towards the defect's site. At a charge of +4, it has 2 O at 1.26 to 1.34 Å, where O had 3 Mo at 1.92 to 2.19 Å (of which 3 Mo are now 2.20 to 4.03 Å away), and lies 1.9 Å off the site, and one O atom has moved 1.7 Å towards the defect's site.", "At a charge of +4, HSE06 leaves a force of 1.7 eV/Å, net of any in the perfect cell, on an atom, so that state might gain up to some tenths of an eV by relaxing.", "These further numbers aren't settled. By HSE06's own states, at +4, +3, +2, +1, 0, −1 and −2, (+3/−2) lies 0.53 eV below the conduction-band bottom, and (+3/+2) lies 0.03 eV inside the conduction band.", "No charge more positive than +4 was calculated, though it may reach one, so a level may be missing. Only the nearest neighbours are listed, so longer bonds may be left out."], "on_the_method": {"known_error": "Only two deep acceptors' levels were checked, which were 0.06 and 0.13 eV deeper than measured."}}, "run_times": {"this_property": ["Our DFT code, r²SCAN single point (56 atoms, 18 k-points): 12 s on 16 vCPUs (AMD EPYC).", "Our DFT code, HSE06 single point with band energies (56 atoms, 18 k-points, bands at 2 k-points): 11 min on 32 vCPUs (AMD EPYC).", "Our DFT code, r²SCAN single point with band energies (56 atoms, 24 k-points, bands at 4 k-points): 20 s on 16 vCPUs (AMD EPYC).", "Our DFT code, r²SCAN DFPT Γ-point phonons, permittivity and Born charges with their ground state (56 atoms, 24 k-points, further k-points of its own for the field's response): 6.3 min on 16 vCPUs (AMD EPYC).", "pydefect, finite-size charge corrections, 34 runs: 2 to 4 s each on 4 vCPUs, summing to 96 s.", "Its runs, timed or not, include those on the perfect crystal, and the semilocal search for the defect's structures."]}}